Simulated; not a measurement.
{"formula": "Ca2Pt2Ga", "space_group": "C2/c", "property": "surface energy and work function", "of": {"face": "(0 0 1)", "termination": "half a plane of Ga, with Ca at 0.76 Å beneath it as cut"}, "method": {"name": "r²SCAN on a slab", "program": "dft", "known_error": "In our r²SCAN tests, work functions were 0.2 eV too low on average and up to 0.7 (37 faces of 16 crystals), and five elements' mean surface energies within 21% of measurement; compounds' are untested."}, "notes": ["The surface stress is rough: in our test on one face of a metal, it went from 0.8 to 1.9 N/m with the mesh and the thickness.", "The cut leaves half of one plane on each side, and a face that ends in a whole plane can have very different values.", "The cut breaks 14.4 Ca–Ga (3.31 to 3.42 Å), 14.4 Ca–Pt (3.07 to 3.09 Å), 10.8 Ca–Ca (3.60 to 3.62 Å) and 7.2 Pt–Ga (2.53 to 2.57 Å) bonds per nm², for the two new faces together.", "The slab is bare and stoichiometric. A learned potential (PET-OMat) chose its cut and starting positions, from which r²SCAN relaxed it. A reconstruction may have been missed, and no other thickness was tried.", "The values leave out spin–orbit coupling."], "structure": {"cell": {"a": 9.816, "b": 5.656, "c": 7.786, "beta": 102.49}, "sites": [["Ca", "8f", 0.1499, 0.1365, 0.1496], ["Pt", "8f", 0.1303, 0.3658, 0.5031], ["Ga", "4e", 0, 0.6264, 0.25]], "relaxed_in": "r²SCAN", "starting_structure": "a calculated one from the Materials Project", "slab": {"atoms": 40, "thickness_A": 15.2, "surface_cell": {"a": 5.66, "b": 9.82, "gamma": 90.0}}}, "values": {"surface_energy_J_per_m2": 1.11, "work_function_eV": 3.04, "tensile_surface_stress_averaged_over_directions_N_per_m": 1.3, "outer_atoms_move_out_from_slab_middle_A": {"Ga": -0.18}}, "ground_state": {"method": "r²SCAN", "program": "dft", "energy_above_hull_meV_per_atom": 0, "magnetic_order": "none"}, "notes_on_the_results": {"notes": ["Another cut of this face gives 1.13 J/m², as the mean of its two sides.", "Another cut of this face gives 1.1 J/m², as the mean of its two sides."]}, "run_times": {"this_property": ["The learned potential PET-OMat, first guess at the structure, which DFT may not use (10 atoms): 7 s on 4 vCPUs (AMD EPYC).", "The learned potential PET-OMat, screening and relaxations of candidate slabs, 3 runs (at most 112 atoms): from 34 s (1 face) to 2.2 min (15 faces) on 16 vCPUs, summing to 3.8 min.", "r²SCAN relaxation in a fixed cell, 5 runs (cell with vacuum): from 51 s (30 atoms, 35 k-points, 5 steps) to 2.7 min (40 atoms, 28 k-points, 6 steps) on 16 vCPUs (AMD EPYC), summing to 6.9 min.", "r²SCAN single point, 10 runs: from 24 s (10 atoms, 900 k-points) to 2.1 min (40 atoms, 60 k-points, cell with vacuum) on 16 vCPUs (AMD EPYC), summing to 12 min.", "Together these used 6.0 vCPU-hours.", "These runs were for 5 cuts of its faces together."]}}